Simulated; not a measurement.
{"formula": "CsVO2(SeO3)", "space_group": "P2_1", "property": "electric field gradients and quadrupole couplings", "method": {"name": "r²SCAN", "program": "dft", "known_error": "In our tests on 74 crystals, 83 quadrupole couplings of various elements lay typically 10% from the measured ones, and within 25% four times in five, though small ones can be far off."}, "notes": ["The gradients are for atoms at rest. Vzz is the tensor's principal value of largest size. A coupling is the size of eQVzz/h, for the isotope's tabulated quadrupole moment Q (Stone, IAEA, INDC(NDS)-0833, 2021). A site's number counts its element's sites in the structure's order.", "The remaining notes are on the crystal's structure and ground state.", "In a chromate or an alkali metal's vanadate, the gap in r²SCAN can be too wide, as four were by 15 to 23% in our tests."], "caution": "Some of these results are doubtful; see the notes after them.", "structure": {"cell": {"a": 7.916, "b": 7.909, "c": 9.495, "beta": 92.67}, "sites": [["Cs", "2a", 0.0924, 0, 0.1338], ["Cs", "2a", 0.3779, 0.2345, 0.6089], ["V", "2a", 0.0802, 0.5425, 0.2691], ["V", "2a", 0.4291, 0.6758, 0.7643], ["Se", "2a", 0.1191, 0.7435, 0.5533], ["Se", "2a", 0.3823, 0.4643, 0.0715], ["O", "2a", 0.0043, 0.1035, 0.5428], ["O", "2a", 0.0282, 0.3092, 0.334], ["O", "2a", 0.0668, 0.1341, 0.8275], ["O", "2a", 0.1872, 0.4048, 0.1267], ["O", "2a", 0.2233, 0.5982, 0.6616], ["O", "2a", 0.2422, 0.6715, 0.2896], ["O", "2a", 0.3301, 0.5034, 0.9002], ["O", "2a", 0.4189, 0.8626, 0.6876], ["O", "2a", 0.4224, 0.0715, 0.3083], ["O", "2a", 0.4727, 0.2658, 0.0587]], "relaxed_in": "r²SCAN", "starting_structure": "a calculated one from the Materials Project"}, "values": {"sites": {"Cs1": {"Vzz_1e21_V_per_m2": 6.58, "asymmetry": 0.66, "isotope": "133Cs", "quadrupole_coupling_size_MHz": 0.546, "highest_NQR_line_MHz": 0.112}, "Cs2": {"Vzz_1e21_V_per_m2": 4.54, "asymmetry": 0.9, "isotope": "133Cs", "quadrupole_coupling_size_MHz": 0.376, "highest_NQR_line_MHz": 0.074}, "V1": {"Vzz_1e21_V_per_m2": -5.7, "asymmetry": 0.9, "Vzz_axis": "towards a neighbouring O", "isotope": "51V", "quadrupole_coupling_size_MHz": 7.17, "highest_NQR_line_MHz": 1.4}, "V2": {"Vzz_1e21_V_per_m2": -6.7, "asymmetry": 0.28, "Vzz_axis": "towards a neighbouring O", "isotope": "51V", "quadrupole_coupling_size_MHz": 8.43, "highest_NQR_line_MHz": 1.79}, "Se1": {"Vzz_1e21_V_per_m2": -32.6, "asymmetry": 0.05}, "Se2": {"Vzz_1e21_V_per_m2": -32.7, "asymmetry": 0.1}, "O1": {"Vzz_1e21_V_per_m2": 13.4, "asymmetry": 0.27, "isotope": "17O", "quadrupole_coupling_size_MHz": 8.32, "highest_NQR_line_MHz": 2.46}, "O2": {"Vzz_1e21_V_per_m2": 13.6, "asymmetry": 0.13, "isotope": "17O", "quadrupole_coupling_size_MHz": 8.45, "highest_NQR_line_MHz": 2.53}, "O3": {"Vzz_1e21_V_per_m2": -3.43, "asymmetry": 0.67, "isotope": "17O", "quadrupole_coupling_size_MHz": 2.13, "highest_NQR_line_MHz": 0.594}, "O4": {"Vzz_1e21_V_per_m2": 13.5, "asymmetry": 0.26, "isotope": "17O", "quadrupole_coupling_size_MHz": 8.33, "highest_NQR_line_MHz": 2.47}, "O5": {"Vzz_1e21_V_per_m2": 13.1, "asymmetry": 0.29, "isotope": "17O", "quadrupole_coupling_size_MHz": 8.1, "highest_NQR_line_MHz": 2.39}, "O6": {"Vzz_1e21_V_per_m2": 5.16, "asymmetry": 0.51, "isotope": "17O", "quadrupole_coupling_size_MHz": 3.19, "highest_NQR_line_MHz": 0.915}, "O7": {"Vzz_1e21_V_per_m2": 13.7, "asymmetry": 0.04, "isotope": "17O", "quadrupole_coupling_size_MHz": 8.45, "highest_NQR_line_MHz": 2.54}, "O8": {"Vzz_1e21_V_per_m2": 5.72, "asymmetry": 0.37, "isotope": "17O", "quadrupole_coupling_size_MHz": 3.54, "highest_NQR_line_MHz": 1.04}, "O9": {"Vzz_1e21_V_per_m2": -3.69, "asymmetry": 0.48, "isotope": "17O", "quadrupole_coupling_size_MHz": 2.29, "highest_NQR_line_MHz": 0.659}, "O10": {"Vzz_1e21_V_per_m2": 13.1, "asymmetry": 0.27, "isotope": "17O", "quadrupole_coupling_size_MHz": 8.1, "highest_NQR_line_MHz": 2.39}}}, "ground_state": {"method": "r²SCAN", "program": "dft", "energy_above_hull_meV_per_atom": 0, "magnetic_order": "none"}, "notes_on_the_results": {"notes": ["By Löwdin's projections, V1's d orbitals hold 3.26 electrons, and dxy + dx²−y² − (dxz + dyz)/2 − dz² is −0.15, with z along the axis of Vzz; V2's d orbitals hold 3.26 electrons, and dxy + dx²−y² − (dxz + dyz)/2 − dz² is −0.15, with z along the axis of Vzz. These counts move charge from anions to cations, so they compare only between sites with like neighbours, and to about 0.03 electron. A positive imbalance makes Vzz more positive, but uneven p orbitals, which aren't counted, often outweigh it.", "Where the asymmetry is near 1, Vzz's sign and axis say little."]}, "run_times": {"this_property": ["r²SCAN single point with electric field gradients (32 atoms, 72 k-points): 26 s on 16 vCPUs (AMD EPYC).", "r²SCAN single point (32 atoms, 72 k-points): 46 s on 16 vCPUs (AMD EPYC).", "Together these used 19 vCPU-minutes."]}}